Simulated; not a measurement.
{"formula": "Mo", "space_group": "Im-3m", "property": "sound speeds, the Debye temperature, and rough estimates of the thermal conductivity", "method": {"name": "Christoffel's equation for sound, starting from the crystal as relaxed in PBEsol", "program": "dft", "run_in": "PBEsol", "by_quantity": ["Debye temperature, longitudinal speed of sound, transverse speed of sound: PBEsol, from the elastic constants"], "in_general": "The elastic constants, from strained cells in the ground state's own method, give the speeds and the Debye temperature. Cahill's model gives the conductivity of a glass, and Slack's formula a rough one for the crystal, with no scattering calculated and the anharmonicity guessed from Poisson's ratio. In our test on 51 measured crystals, with r²SCAN's elastic constants, Slack's was typically off by a factor of 2.6, either way. The ground state's own program gives the stresses. Our own scripts fit the elastic constants to them, and apply the published formulas."}, "values": {"longitudinal_sound_speed_of_a_polycrystal_in_km/s": 6.59, "shear_sound_speed_of_a_polycrystal_in_km/s": 3.49, "Debye_mean_of_the_sound_speeds_in_km/s": 3.89, "highest_sound_speed_in_any_direction_in_km/s": 6.93, "lowest_sound_speed_in_any_direction_in_km/s": 3.21, "acoustic_impedance_of_a_polycrystal_in_MRayl": 68.5, "Debye_temperature_from_the_elastic_constants_in_K": 466, "least_lattice_thermal_conductivity_at_300_K_by_Cahill's_model_in_W/(m_K)": 1.04, "lattice_thermal_conductivity_at_300_K_by_Slack's_formula_in_W/(m_K)": null}, "structure": {"cell": {"a": 3.13}, "sites": [["Mo", "2a", 0, 0, 0]], "relaxed_in": "PBEsol", "starting_structure": "a measured one from the Crystallography Open Database"}, "notes_on_the_results": {"notes": ["Sound, from the elastic constants by the DFT code's PBEsol: in a polycrystal 6.59 km/s lengthwise and 3.49 in shear, from a bulk modulus of 282 GPa, a shear modulus of 127 GPa and a density of 10.40 g/cm³. Its acoustic impedance is 68.5 MRayl.", "The three waves' speeds in km/s are 6.93, 3.21 and 3.21 along a. Over all directions they range from 3.21 to 6.93.", "Debye temperature: 466 K, from a mean speed of 3.89 km/s, which is over the single crystal's directions and weights the slowest waves most.", "Cahill's model gives 1.04 W/(m K) at 300 K for the conductivity that its lattice would have as a glass, which is roughly the least that it could have.", "In PBEsol it is a metal, whose electrons carry and scatter heat, so Slack's estimate is left out."]}, "run_times": {"this_calculation": ["PBEsol relaxation in a fixed cell for the elastic constants, 2 runs (1 atom, 30×30×30 k-mesh, 1 step): 6 to 16 s each on 4 vCPUs."]}}